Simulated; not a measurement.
{"formula": "Ba2PtSb2", "space_group": "C2/m", "property": "Bader charges", "method": {"name": "r²SCAN+rVV10, with Bader's analysis of the density", "program": "our DFT code", "known_error": "In our tests on over 100 crystals, our DFT code's and VASP's mean charges of an element differed by 0.01 e in the median, and by about 0.3 e at most, in perchlorates, where our DFT code's match a calculation with all the electrons."}, "notes": ["Sites are numbered by element in the order of the structure's list, and are given only where an element's atoms differ by 0.05 e or more.", "A Bader charge is not an oxidation state: in a salt it's usually smaller, and in an alloy it also counts how the atoms share the space.", "Our own script averages the atoms' charges, and gives any maximum of the density on a bond between two like atoms of a non-metal or metalloid to those atoms.", "Electrons between the atoms, as in an electride, count as an atom's unless the density has a maximum there.", "The values leave out spin–orbit coupling."], "values": {"mean_charges_e": {"Ba": 1.3, "Pt": -1.12, "Sb": -0.74}, "charges_of_unlike_sites_e": {"Sb1": -0.36, "Sb2": -1.12}, "mean_basin_volumes_Å3": {"Ba": 28.9, "Pt": 30.6, "Sb": 39.0}}, "structure": {"cell": {"a": 12.683, "b": 4.495, "c": 12.39, "beta": 109.53}, "sites": [["Ba", "4i", 0.0775, 0, 0.3946], ["Ba", "4i", 0.3086, 0, 0.8622], ["Pt", "4i", 0.4267, 0, 0.1897], ["Sb", "4i", 0.0504, 0, 0.9094], ["Sb", "4i", 0.3414, 0, 0.3556]], "relaxed_in": "r²SCAN+rVV10", "starting_structure": "a calculated one from the Alexandria database"}, "ground_state": {"method": "r²SCAN+rVV10", "program": "our DFT code", "energy_above_hull_meV_per_atom": 30, "magnetic_order": "none"}, "run_times": {"this_property": ["Our DFT code, r²SCAN+rVV10 single point with Bader charges (10 atoms, 288 k-points): 19 s on 16 vCPUs (AMD EPYC)."]}}